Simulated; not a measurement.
{"formula": "CsAcSiSe4", "space_group": "P2_1/m", "property": "Bader charges", "method": {"name": "r²SCAN+rVV10, with Bader's analysis of the density", "program": "our DFT code", "known_error": "In our tests on over 100 crystals, our DFT code's and VASP's mean charges of an element differed by 0.01 e in the median, and by about 0.3 e at most, in perchlorates, where our DFT code's match a calculation with all the electrons."}, "notes": ["A Bader charge is not an oxidation state: in a salt it's usually smaller, and in an alloy it also counts how the atoms share the space.", "Our own script averages the atoms' charges, and gives any maximum of the density on a bond between two like atoms of a non-metal or metalloid to those atoms.", "The values leave out spin–orbit coupling.", "The remaining notes are on the crystal's structure and ground state.", "The gap in r²SCAN+rVV10 is typically 20 to 30% too narrow, by our tests."], "structure": {"cell": {"a": 6.822, "b": 7.088, "c": 9.849, "beta": 109.62}, "sites": [["Cs", "2e", 0.2162, 0.25, 0.4291], ["Ac", "2e", 0.269, 0.25, 0.9542], ["Si", "2e", 0.6916, 0.25, 0.8121], ["Se", "2e", 0.877, 0.25, 0.0539], ["Se", "2e", 0.8882, 0.25, 0.6698], ["Se", "4f", 0.4776, 0.5049, 0.7729]], "relaxed_in": "r²SCAN+rVV10", "starting_structure": "a calculated one from the Alexandria database"}, "values": {"mean_charges_e": {"Cs": 0.82, "Ac": 2.03, "Si": 2.25, "Se": -1.28}, "mean_basin_volumes_Å3": {"Cs": 39.2, "Ac": 25.4, "Si": 7.9, "Se": 37.9}}, "ground_state": {"method": "r²SCAN+rVV10", "program": "our DFT code", "energy_above_hull_meV_per_atom": 0, "magnetic_order": "none"}, "run_times": {"this_property": ["Our DFT code, r²SCAN+rVV10 single point with Bader charges (14 atoms, 90 k-points): 28 s on 16 vCPUs (Intel Xeon)."]}}